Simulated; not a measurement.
{"formula": "Gd3Y5O12", "space_group": "P1", "property": "spontaneous polarisation and its reversal", "method": {"name": "r²SCAN, by the Berry phase along a path from a relaxed non-polar structure, at 0 K", "program": "The DFT code, with our own scripts for that structure, the path, the branch and the barrier", "known_error": "The error of these figures isn't known, since our tests against measurement counted no such run."}, "notes": ["Of two far references that were found, DFT was given only the one that a learned potential, PET-OMat, chose after relaxing each itself. No value here is the potential's.", "References were sought only in the crystal's primitive cell. An antipolar order that needs a larger cell wasn't tried, and could lie far lower, even below the crystal.", "The search can miss a real ferroelectric, as in our tests it did NaNO₂, which reverses by turning its groups.", "The remaining notes are on the crystal's structure and ground state.", "The gap in r²SCAN is typically 20 to 30% too narrow, by our tests.", "r²SCAN can choose the wrong magnetic order, or give one to a crystal that really has none."], "caution": "Some of these results are doubtful; see the notes after them.", "values": {"spontaneous_polarisation_μC_per_cm2": null, "switching_barrier_upper_bound_meV_per_atom": null, "polar_well_depth_upper_bound_meV_per_atom": null, "ideal_switching_field_upper_bound_MV_per_cm": null}, "structure": {"cell": {"a": 9.242, "b": 9.25, "c": 9.251, "alpha": 109.49, "beta": 109.4, "gamma": 109.46}, "sites": [["Gd", "1a", 0, 0, 0], ["Gd", "1a", 0.0315, 0.7498, 0.2182], ["Gd", "1a", 0.2193, 0.968, 0.6878], ["Gd", "1a", 0.2836, 0.4677, 0.2509], ["Gd", "1a", 0.5017, 0.9365, 0.4358], ["Gd", "1a", 0.7816, 0.4668, 0.7489], ["Y", "1a", 0.0005, 0.4988, 0.5008], ["Y", "1a", 0.2492, 0.219, 0.4696], ["Y", "1a", 0.2513, 0.7161, 0.967], ["Y", "1a", 0.4679, 0.6848, 0.7191], ["Y", "1a", 0.4998, 0.4355, 0.936], ["Y", "1a", 0.5346, 0.2509, 0.2185], ["Y", "1a", 0.7171, 0.9681, 0.1848], ["Y", "1a", 0.7506, 0.2182, 0.9693], ["Y", "1a", 0.7508, 0.7173, 0.4668], ["Y", "1a", 0.9677, 0.1849, 0.7171], ["O", "1a", 0.0135, 0.7483, 0.9559], ["O", "1a", 0.0193, 0.2598, 0.9973], ["O", "1a", 0.0234, 0.4458, 0.7276], ["O", "1a", 0.2085, 0.4463, 0.4598], ["O", "1a", 0.2198, 0.2313, 0.7098], ["O", "1a", 0.2404, 0.6764, 0.1947], ["O", "1a", 0.2615, 0.7568, 0.7401], ["O", "1a", 0.2848, 0.2071, 0.2322], ["O", "1a", 0.2928, 0.993, 0.4801], ["O", "1a", 0.479, 0.9878, 0.2031], ["O", "1a", 0.4826, 0.178, 0.9399], ["O", "1a", 0.4907, 0.6862, 0.9797], ["O", "1a", 0.5144, 0.4899, 0.198], ["O", "1a", 0.5178, 0.4565, 0.6966], ["O", "1a", 0.5252, 0.7288, 0.5132], ["O", "1a", 0.7109, 0.1861, 0.7007], ["O", "1a", 0.7158, 0.9476, 0.9265], ["O", "1a", 0.7397, 0.4783, 0.4969], ["O", "1a", 0.7634, 0.9573, 0.4358], ["O", "1a", 0.7785, 0.4862, 0.0097], ["O", "1a", 0.7939, 0.2497, 0.2393], ["O", "1a", 0.9784, 0.704, 0.4271], ["O", "1a", 0.9795, 0.9812, 0.2416], ["O", "1a", 0.9859, 0.9454, 0.7349]], "relaxed_in": "r²SCAN", "starting_structure": "a calculated one from the Materials Project"}, "ground_state": {"method": "r²SCAN", "program": "dft", "energy_above_hull_meV_per_atom": 1, "magnetic_order": "ferrimagnetic", "kind_of_order_is_decided_in_this_method": false}, "notes_on_the_results": {"notes": ["This run failed a check, so its figures are only in these notes, as calculated, and aren't given as values. The route that was found is so long and so high that it says little of the crystal's own polarisation.", "The polarisation came out as 42.2 μC/cm², along [−1 −1 0]. The polarisation is the change from the reference, a non-polar structure halfway to the reversed crystal, on the one branch that the Berry phase follows over 11 points of a path from there to the crystal, which are interpolated and not relaxed. It is the charge that this route carries, and one that moves other atoms, or turns whole molecules, can give another size or the opposite sign.", "Relaxed with its symmetry held, the reference has space group P-1, and came out 264 meV per atom above the crystal.", "With its own axes and origin, it has a = 9.3 Å, b = 9.335 Å, c = 9.402 Å, alpha = 106.99°, beta = 113.75° and gamma = 107.22°, with Gd at 1a (0, 0, 0), Gd at 1b (0, 0, 0.5), Gd at 1c (0, 0.5, 0), Gd at 1d (0.5, 0, 0), Gd at 2i (0.278, 0.3057, 0.0464), Y at 1f (0.5, 0, 0.5), Y at 1h (0.5, 0.5, 0.5), Y at 2i (0.0234, 0.7246, 0.7649), Y at 2i (0.2147, 0.4645, 0.7479), Y at 2i (0.2403, 0.7706, 0.544), Y at 2i (0.4595, 0.2562, 0.7311), O at 2i (0.0054, 0.7533, 0.0186), O at 2i (0.0144, 0.25, 0.4732), O at 2i (0.0379, 0.5354, 0.2808), O at 2i (0.2122, 0.0148, 0.9374), O at 2i (0.2332, 0.2716, 0.272), O at 2i (0.2352, 0.9847, 0.4777), O at 2i (0.2447, 0.2416, 0.7773), O at 2i (0.2791, 0.5438, 0.0258), O at 2i (0.2812, 0.7291, 0.7768), O at 2i (0.421, 0.7297, 0.4397), O at 2i (0.4483, 0.4977, 0.7143) and O at 2i (0.4998, 0.0365, 0.7654).", "From the reference to the crystal, the crystal's sites move along the polarisation by Gd1 −0.10, Gd2 +2.33, Gd3 +0.01, Gd4 0.00, Gd5 +0.09, Gd6 0.00, Y1 −0.06, Y2 +0.35, Y3 −0.34, Y4 +0.34, Y5 +0.08, Y6 +2.31, Y7 0.00, Y8 −0.35, Y9 +0.35, Y10 +0.36, O1 +0.32, O2 −0.23, O3 −0.38, O4 +0.12, O5 +0.11, O6 +0.04, O7 −0.21, O8 +0.06, O9 +1.76, O10 −0.16, O11 +0.04, O12 −2.21, O13 +1.73, O14 +0.27, O15 +0.11, O16 −2.22, O17 −0.38, O18 +0.27, O19 +0.27, O20 −0.14, O21 +0.35, O22 +0.09, O23 +0.25 and O24 +0.13 Å, measured from the mean of the O atoms.", "Barrier to reversal: at most 344 meV per atom, at 52% of the way from the crystal to the reference. The points between the two are interpolated and not relaxed, so the hump may be far smaller or absent on a better path, and another route could be easier. Without the hump, the barrier would be the reference's own height.", "Ideal switching field: at most 260 MV/cm, from the path's steepest slope of the energy against the polarisation, with the whole crystal turning over at once. Real crystals switch at far lower fields, by moving the walls between domains, if they don't break down first.", "The path has a gap at every point that was calculated, and the reference's is 3.13 eV.", "The search found only far references, which take a large shear, or a shift of over 1.2 Å for some atom or 0.56 Å as a root mean square. A real crystal may well not switch by so long a route.", "A path with a barrier of over 300 meV per atom doesn't show that a field could reverse the crystal.", "The remaining notes are on the crystal's structure and ground state.", "The magnetic order is undecided, since the lowest states are too close to rank with confidence.", "The gap depends on the order: in r²SCAN and on the same k-points, another state, with opposed spins and no net moment, has a gap that is 0.06 eV wider."]}, "run_times": {"this_property": ["The learned potential PET-OMat, screening of polarisation-switching paths (40 atoms, 2 paths): 29 s on 4 vCPUs (Intel Xeon).", "r²SCAN relaxation (40 atoms, 3×3×3 k-mesh, spin-polarised, 13 steps): 4.6 min on 16 vCPUs (Intel Xeon).", "r²SCAN single point (40 atoms, 4×4×4 k-mesh, spin-polarised): 2.5 min on 16 vCPUs (Intel Xeon).", "r²SCAN single point with band energies, 2 runs (40 atoms, 4×4×4 k-mesh, spin-polarised): 2.2 min (bands at 7 k-points) and 3.2 min (bands at 80 k-points) on 16 vCPUs (Intel Xeon).", "r²SCAN single point with Berry-phase polarisation, 11 runs (40 atoms, 3×3×3 k-mesh, spin-polarised): 32 to 96 s each on 16 vCPUs, summing to 12 min.", "Together these used 6.6 vCPU-hours."]}}